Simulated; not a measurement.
{"material": "amorphous SiO₂/largely crystalline HfO₂ with an oxide layer of 75% Al and 25% B", "family": "dipole layers between amorphous silica and largely crystalline hafnia", "design": {"dopant": "Al", "codopant": "B", "share": 25}, "added_cations_1e14_per_cm2": {"Al": 5.44, "B": 1.81}, "method": "Learned potentials made this structure. NEP89 quenched the two films, and PET-MAD relaxed them, and then, with every mass set to 25 u, melted the middle of the stack at 5000 K, held it at 3200 K for 4.5 ps, cooled it to 1400 K in 9 ps and then to 100 K, and relaxed it. r²SCAN at 500 eV (PAW, Γ point, dipole correction) then relaxed it for up to 12 steps, towards 0.12 eV/Å. Atoms tagged 0 stayed where the potentials put them, and those tagged 2 moved as one body. The undoped stacks' and crystalline oxides' values were calculated beforehand in the DFT code, with the same PAW files. A threshold shift is the vacuum step of a blank, which is the same stack with a layer of HfO₂, less this stack's.", "check_against_measurements": "This method missed its check: for six elements, differences between mean shifts were 0.32 V off, where 0.25 was allowed and predicting no change gives 0.44. That supports a large change's direction, and not its size. The other quantities are unchecked. Measured with Al alone, in other stacks: +40 mV for each 10¹⁴/cm² (Suarez-Segovia et al., IEEE Electron Device Letters), and +0.12 V for 0.56 nm of its oxide (Zheng et al., IEEE Transactions on Electron Devices, 2022). No measured shift was compared for B.", "limits": "There is no silicon channel, gate metal or fixed charge, and the layer was put at the interface by hand. The potentials have no explicit long-range electrostatics. PET-MAD's energies favour large dipoles more than r²SCAN's do, so it probably exaggerates differences between layers. The slab's free faces can set its gap. The melt's height is fixed by an assumed volume for each oxide, which the added thickness mostly repeats.", "note": "This is one small glass. Its step scatters from glass to glass by 0.6 to 1.2 V, depending on the layer, so only the mean of many is a prediction. A state's shares are as the DFT code divides it among the atoms, and another division would give other shares.", "zero_of_the_shifts": "The blank only adds HfO₂ to HfO₂, which should shift nothing, yet its vacuum step lies 0.26 ± 0.05 V from that of the stack with no layer, for an unknown cause. So the zero of these shifts is unsure by about that much, and those from the blank were mostly more negative than the measured ones.", "threshold_shift_of_all_cells_V": {"mean": 0.13, "standard_error": 0.077, "cells": 128, "mean_from_the_stack_with_no_layer": 0.394}, "r2SCAN": {"vacuum_step_hafnia_less_silica_eV": -0.172, "slab_gap_eV": 3.918, "highest_filled_state_shares": {"O": 0.96, "Si": 0.0, "Hf": 0.04, "Al": 0.0, "B": 0.0}, "lowest_empty_state_shares": {"O": 0.46, "Si": 0.02, "Hf": 0.48, "Al": 0.03, "B": 0.01}, "threshold_shift_V": -1.416, "largest_force_left_eV_per_angstrom": 0.306, "dopants": {"Al": {"effective_coordination_number": 4.03, "oxygen_bond_angstrom": 1.786, "share_of_its_oxygens_on_Si": 0.42, "share_of_its_oxygens_on_Hf": 0.62}, "B": {"effective_coordination_number": 2.99, "oxygen_bond_angstrom": 1.387, "share_of_its_oxygens_on_Si": 0.0, "share_of_its_oxygens_on_Hf": 1.0}}, "Si_O_Si_bridges": 42, "oxygens_on_one_Si": 12, "O_O_bonds": 0}, "structure_from_the_learned_potentials": {"cell_angstrom": [10.5, 10.5, 28.0], "elements": "O Si O O Si O O O O O O O Si Si O O Si Si O O Si O O O O O O Si Si O Si Si O Si Si Si O Si O O O Si Si O O O O O Si Si O O Si Si O O O O O O Si O O O O Si O O O O Si O O O O Hf O O Hf O O O O O O O Hf O O O O O O Hf O O O O Hf O O O Hf Hf O O Hf Hf O O O O O O O O Hf O Hf O Hf Hf O Hf O Hf O Hf O Hf Hf O Hf O O Hf O Hf Hf O O Hf O Hf Al O O O O O Al O Al O O B Al Al O Al O B O O", "tags": "11101010001001110000010010011111101100010101111100010010000101001011001012222211221111222121212211221211112221111112122212222121211121212221121111111111111111111111", "positions_angstrom": [[1.931, 3.592, 9.767], [1.904, 8.604, 11.649], [0.736, 3.152, 11.996], [10.174, 3.996, 5.002], [4.167, 0.862, 9.992], [6.128, 1.006, 5.48], [6.713, 0.586, 12.127], [4.032, 7.667, 8.104], [0.287, 7.834, 7.318], [8.171, 8.088, 7.668], [4.384, 0.617, 13.951], [9.475, 1.37, 5.394], [5.433, 10.312, 6.375], [3.328, 3.389, 9.049], [9.964, 9.048, 9.61], [0.246, 1.437, 9.936], [9.619, 8.668, 8.068], [2.504, 10.096, 6.636], [2.319, 4.42, 5.381], [2.261, 8.677, 5.834], [0.765, 8.012, 5.774], [6.752, 6.853, 9.705], [1.303, 0.606, 6.263], [10.314, 9.224, 5.163], [9.16, 0.068, 11.541], [5.412, 8.695, 6.057], [7.575, 3.194, 5.304], [1.138, 6.829, 13.893], [3.228, 0.353, 12.824], [3.405, 1.758, 8.861], [6.654, 6.479, 11.272], [7.974, 1.15, 11.273], [10.019, 4.016, 9.626], [4.936, 7.294, 6.8], [4.76, 4.061, 11.604], [0.546, 3.002, 10.395], [6.409, 2.52, 7.607], [6.594, 1.3, 8.668], [6.242, 6.45, 7.247], [5.609, 1.524, 9.922], [8.523, 5.543, 8.226], [10.348, 10.432, 10.466], [10.264, 0.127, 6.047], [7.929, 1.137, 9.583], [10.452, 5.767, 14.214], [3.063, 9.245, 12.646], [5.126, 5.746, 11.854], [6.697, 7.876, 12.052], [9.132, 2.937, 5.711], [0.816, 5.0, 5.635], [6.099, 10.469, 7.857], [2.537, 7.944, 10.29], [6.217, 2.586, 5.981], [9.75, 4.507, 8.1], [0.951, 7.589, 12.44], [9.269, 3.171, 7.315], [0.504, 5.069, 7.233], [4.152, 6.164, 5.923], [0.719, 6.55, 5.07], [4.333, 9.755, 9.894], [3.755, 4.588, 6.154], [4.536, 3.92, 10.025], [2.544, 9.824, 8.228], [3.454, 4.271, 7.717], [1.19, 9.977, 11.235], [7.463, 6.754, 8.239], [7.703, 5.373, 11.677], [8.434, 2.577, 11.846], [3.888, 0.28, 6.234], [4.923, 3.544, 5.655], [3.352, 8.724, 9.114], [9.679, 10.195, 7.51], [8.402, 4.011, 16.841], [2.776, 2.475, 20.978], [0.051, 2.467, 21.172], [4.18, 7.716, 21.468], [2.809, 0.718, 22.929], [8.06, 0.719, 22.929], [8.853, 5.779, 15.393], [5.118, 7.201, 14.365], [0.044, 5.963, 21.177], [8.054, 4.218, 22.943], [0.092, 2.411, 17.8], [6.818, 10.202, 14.638], [4.304, 0.661, 19.326], [6.602, 5.895, 16.356], [9.427, 4.214, 21.468], [2.804, 4.215, 22.938], [0.37, 0.712, 22.987], [6.412, 2.093, 15.052], [2.768, 5.961, 20.981], [6.457, 2.495, 17.877], [8.018, 5.961, 20.982], [10.248, 5.943, 18.763], [8.027, 2.477, 20.982], [0.051, 9.462, 21.169], [6.71, 9.946, 18.264], [2.432, 2.343, 17.597], [1.518, 2.466, 22.56], [8.057, 7.714, 22.933], [4.187, 7.664, 19.267], [5.616, 7.721, 22.998], [6.708, 8.346, 13.929], [2.798, 1.257, 15.727], [9.16, 0.824, 19.333], [9.296, 4.273, 19.349], [4.18, 4.218, 21.467], [6.769, 2.469, 22.565], [5.297, 9.466, 21.176], [5.419, 8.65, 16.604], [1.449, 7.065, 18.551], [7.737, 4.393, 14.296], [9.258, 7.649, 19.336], [4.157, 4.234, 19.265], [8.499, 1.13, 16.852], [0.366, 7.715, 22.993], [6.561, 3.902, 16.0], [5.62, 0.718, 22.99], [9.432, 7.712, 21.465], [5.613, 4.218, 22.996], [8.492, 9.497, 18.939], [4.186, 0.719, 21.464], [2.805, 7.714, 22.935], [6.764, 5.967, 22.568], [5.302, 2.47, 21.175], [8.482, 2.674, 18.486], [5.294, 5.969, 21.182], [4.43, 9.388, 18.241], [2.775, 9.465, 20.979], [3.167, 5.951, 18.738], [1.068, 8.331, 16.97], [1.175, 7.949, 15.074], [1.517, 9.462, 22.56], [10.069, 9.566, 17.53], [8.027, 9.465, 20.98], [4.406, 2.429, 18.424], [0.363, 4.213, 22.994], [9.437, 0.714, 21.462], [6.767, 9.466, 22.562], [3.763, 6.282, 16.922], [2.673, 9.407, 17.326], [1.513, 5.962, 22.564], [8.206, 7.498, 14.707], [6.581, 0.511, 16.469], [10.229, 0.793, 17.032], [2.722, 3.241, 14.918], [2.56, 6.114, 13.77], [3.546, 1.163, 11.461], [9.962, 6.547, 16.928], [5.921, 3.264, 12.371], [6.085, 1.11, 13.632], [1.38, 4.428, 18.325], [2.074, 3.033, 13.079], [1.025, 0.586, 15.913], [4.549, 0.798, 16.804], [1.294, 3.102, 17.952], [4.221, 5.908, 13.514], [5.195, 6.951, 16.188], [3.394, 3.959, 12.421], [7.605, 3.895, 12.578], [2.09, 1.265, 13.564], [3.9, 3.85, 15.359], [4.741, 4.624, 14.63], [4.477, 3.468, 16.538]]}, "structure_after_r2SCAN": {"cell_angstrom": [10.5, 10.5, 28.0], "elements": "O Si O O Si O O O O O O O Si Si O O Si Si O O Si O O O O O O Si Si O Si Si O Si Si Si O Si O O O Si Si O O O O O Si Si O O Si Si O O O O O O Si O O O O Si O O O O Si O O O O Hf O O Hf O O O O O O O Hf O O O O O O Hf O O O O Hf O O O Hf Hf O O Hf Hf O O O O O O O O Hf O Hf O Hf Hf O Hf O Hf O Hf O Hf Hf O Hf O O Hf O Hf Hf O O Hf O Hf Al O O O O O Al O Al O O B Al Al O Al O B O O", "tags": "11101010001001110000010010011111101100010101111100010010000101001011001012222211221111222121212211221211112221111112122212222121211121212221121111111111111111111111", "positions_angstrom": [[1.957, 3.603, 9.769], [1.922, 8.699, 11.595], [0.735, 3.081, 11.989], [10.174, 3.996, 5.002], [4.172, 0.889, 9.991], [6.128, 1.006, 5.48], [6.74, 0.472, 12.093], [4.032, 7.667, 8.104], [0.287, 7.834, 7.318], [8.171, 8.088, 7.668], [4.594, 0.617, 13.8], [9.475, 1.37, 5.394], [5.433, 10.312, 6.375], [3.361, 3.416, 9.064], [9.975, 9.061, 9.602], [0.219, 1.48, 9.854], [9.619, 8.668, 8.068], [2.504, 10.096, 6.636], [2.319, 4.42, 5.381], [2.261, 8.677, 5.834], [0.765, 8.012, 5.774], [6.695, 6.884, 9.644], [1.303, 0.606, 6.263], [10.314, 9.224, 5.163], [9.233, 0.094, 11.527], [5.412, 8.695, 6.057], [7.575, 3.194, 5.304], [1.142, 7.058, 13.796], [3.326, 0.393, 12.833], [3.443, 1.788, 8.845], [6.643, 6.522, 11.205], [7.996, 1.108, 11.258], [10.039, 4.036, 9.628], [4.936, 7.294, 6.8], [4.722, 4.127, 11.619], [0.574, 3.011, 10.378], [6.409, 2.52, 7.607], [6.594, 1.3, 8.668], [6.242, 6.45, 7.247], [5.627, 1.533, 9.934], [8.523, 5.543, 8.226], [10.384, 10.469, 10.404], [10.264, 0.127, 6.047], [7.937, 1.136, 9.578], [10.455, 6.031, 14.157], [3.068, 9.305, 12.62], [5.133, 5.808, 11.84], [6.721, 7.939, 11.905], [9.132, 2.937, 5.711], [0.816, 5.0, 5.635], [6.099, 10.469, 7.857], [2.58, 7.958, 10.294], [6.217, 2.586, 5.981], [9.75, 4.507, 8.1], [0.852, 7.782, 12.347], [9.269, 3.171, 7.315], [0.504, 5.069, 7.233], [4.152, 6.164, 5.923], [0.719, 6.55, 5.07], [4.346, 9.783, 9.879], [3.755, 4.588, 6.154], [4.574, 3.964, 10.023], [2.544, 9.824, 8.228], [3.454, 4.271, 7.717], [1.285, 10.08, 11.089], [7.463, 6.754, 8.239], [7.662, 5.347, 11.483], [8.323, 2.531, 11.946], [3.888, 0.28, 6.234], [4.923, 3.544, 5.655], [3.37, 8.737, 9.11], [9.679, 10.195, 7.51], [8.373, 4.475, 16.677], [2.84, 2.941, 20.774], [0.114, 2.933, 20.969], [4.244, 8.182, 21.264], [2.872, 1.184, 22.725], [8.124, 1.184, 22.726], [8.76, 6.208, 15.22], [5.166, 7.647, 14.182], [0.108, 6.429, 20.973], [8.118, 4.683, 22.74], [0.088, 2.904, 17.61], [7.078, 10.639, 14.529], [4.315, 1.114, 19.159], [6.645, 6.321, 16.111], [9.491, 4.68, 21.264], [2.868, 4.681, 22.735], [0.433, 1.178, 22.784], [6.327, 2.477, 14.901], [2.831, 6.427, 20.777], [6.453, 3.042, 17.76], [8.081, 6.427, 20.779], [10.294, 6.426, 18.511], [8.091, 2.943, 20.779], [0.115, 9.927, 20.965], [6.68, 10.422, 18.176], [2.42, 2.706, 17.496], [1.582, 2.932, 22.357], [8.121, 8.18, 22.73], [4.234, 8.142, 19.066], [5.679, 8.187, 22.794], [6.721, 8.871, 13.62], [2.729, 1.359, 15.854], [9.306, 1.216, 19.048], [9.365, 4.761, 19.149], [4.244, 4.684, 21.264], [6.833, 2.935, 22.361], [5.36, 9.932, 20.972], [5.546, 9.159, 16.422], [1.486, 7.594, 18.208], [7.712, 4.698, 14.149], [9.3, 8.086, 19.166], [4.188, 4.743, 19.083], [8.46, 1.645, 16.712], [0.429, 8.181, 22.789], [6.507, 4.293, 15.86], [5.684, 1.184, 22.787], [9.496, 8.178, 21.261], [5.677, 4.683, 22.793], [8.461, 9.882, 18.768], [4.25, 1.185, 21.26], [2.869, 8.18, 22.732], [6.828, 6.432, 22.364], [5.365, 2.936, 20.971], [8.478, 3.202, 18.287], [5.357, 6.435, 20.978], [4.546, 9.871, 18.1], [2.838, 9.931, 20.776], [3.204, 6.447, 18.496], [1.05, 8.935, 16.704], [1.214, 8.236, 14.93], [1.581, 9.928, 22.356], [9.874, 9.885, 17.308], [8.09, 9.931, 20.777], [4.43, 2.914, 18.301], [0.427, 4.679, 22.79], [9.501, 1.18, 21.259], [6.831, 9.932, 22.358], [3.895, 6.775, 16.731], [2.817, 9.952, 16.938], [1.577, 6.427, 22.361], [8.141, 7.905, 14.401], [6.627, 0.897, 16.266], [10.109, 1.191, 17.14], [2.758, 3.395, 14.827], [2.592, 6.393, 13.6], [3.532, 1.206, 11.444], [9.839, 7.0, 16.731], [5.89, 3.256, 12.368], [6.13, 1.482, 13.427], [1.438, 4.888, 18.082], [2.093, 3.039, 13.077], [0.878, 0.809, 16.005], [4.622, 1.267, 16.709], [1.304, 3.548, 17.766], [4.279, 6.297, 13.461], [5.308, 7.465, 15.994], [3.332, 3.963, 12.328], [7.599, 3.989, 12.539], [2.212, 1.283, 13.649], [3.873, 4.123, 15.222], [4.706, 4.904, 14.455], [4.444, 3.947, 16.456]]}, "run_times": ["melt and quench of 2 cells with the learned potential PET-MAD, 64 runs (164 atoms): 2,180 to 7,327 s each on 4 vCPUs (AMD EPYC, Intel Xeon).", "r²SCAN relaxation, 128 runs (164 atoms): 112 to 1,046 s each on 16 vCPUs (AMD EPYC, Intel Xeon).", "HSE06 single point, 4 runs (164 atoms): 366 to 703 s each on 16 vCPUs (AMD EPYC)."]}